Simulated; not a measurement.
{"formula": "Ni2PdPtSn2", "space_group": "P4mm", "property": "relaxed structure and formation energy", "method": {"name": "r²SCAN", "program": "our DFT code", "known_error": "On alloys and other crystals with few anions or none in our tests, it missed measured formation enthalpies by 0.05 eV per atom and volumes by 1.5% on average. Its competing phases and elements may have used any of our builds. Put on one zero, their energies agreed within 0.13 meV per atom in nine of ten, but about one magnetic run in fifty ended in another state."}, "notes": ["A learned potential took the relaxation's first steps, and DFT finished it. No distortion of lower symmetry was looked for, except any that an order of spins or orbitals brings, so the crystal may be unstable against one.", "The values with spin–orbit coupling rest on a further run, with no atom moved. All the others leave it out. In our tests on six compounds, our DFT code and VASP differed by 0.01 eV per atom on average in the coupling's effect on the formation energy.", "The hull is built from a list of measured and predicted phases of these elements, in the same method. Most of those were relaxed by a learned potential and then loosely by DFT, which in a few left the potential's cell as it was.", "In our tests the cohesive energies of 22 transition metals missed by 0.4 eV per atom on average, and a compound carries its elements' errors in proportion.", "The states at the Fermi level are averaged over about 0.1 eV.", "A label such as Sn1 counts that element's sites, in the structure's order.", "Our list of phases has no other structure of this formula, so none was compared.", "r²SCAN puts grey tin, the reference for Sn, about 0.1 eV per atom too far below white tin, the metal (against the real difference in Mehl et al., arXiv:2010.07168). So a metal's formation energy can be about 0.1 eV too high for each Sn atom, as our fit to measured intermetallics also finds, with a wide scatter. That changes its energy above the hull only where elemental Sn is a competing phase."], "caution": "Some of these results are doubtful; see the notes after them.", "values": {"formation_energy_eV_per_atom": -0.273, "energy_above_hull_meV_per_atom": 106, "cohesive_energy_eV_per_atom": 4.54, "band_gap_eV": 0.0, "states_at_fermi_level_per_eV_per_atom": 0.32, "unenhanced_sommerfeld_coefficient_mJ_per_K2_per_mol_of_atoms": 0.75, "density_g_per_cm3": 11.37, "volume_Å3_per_atom": 15.98, "magnetic_order": "none", "formation_energy_with_spin_orbit_eV_per_atom": -0.259, "band_gap_with_spin_orbit_eV": 0.0, "states_at_fermi_level_with_spin_orbit_per_eV_per_atom": 0.32, "dimensions_of_bonding": 3, "is_polar": true, "nearest_neighbours_Å": {"Ni–Sn": 2.59, "Pt–Sn": 2.66, "Pd–Sn": 2.67}, "neighbours": {"Ni": "4 Sn at 2.59 Å, 4 Ni at 2.75 Å, 2 Pd at 2.77 Å and 2 Pt at 2.78 Å [cuboctahedron]", "Pd": "5 Sn (1 at 2.67 and 4 at 2.76 Å) and 4 Ni at 2.77 Å", "Pt": "5 Sn (1 at 2.66 and 4 at 2.76 Å) and 4 Ni at 2.78 Å", "Sn1": "4 Ni at 2.59 Å, 1 Pd at 2.67 Å and 4 Pt at 2.76 Å", "Sn2": "4 Ni at 2.59 Å, 1 Pt at 2.66 Å and 4 Pd at 2.76 Å"}, "shortest_distances_of_other_pairs_Å": {"Pd–Pt": 3.64, "Pd–Pd": 3.88, "Pt–Pt": 3.88, "Sn–Sn": 3.88}, "lowest_mixture_of_other_formulas": [{"formula": "PtSn", "space_group": "P6_3/mmc", "share_of_atoms": 0.333, "formation_energy_eV_per_atom": -0.607, "structure_is_from": "the Materials Project"}, {"formula": "Pd2Sn", "space_group": "Pnma", "share_of_atoms": 0.25, "formation_energy_eV_per_atom": -0.528, "structure_is_from": "the Materials Project"}, {"formula": "Ni3Sn2", "space_group": "Pnma", "share_of_atoms": 0.208, "formation_energy_eV_per_atom": -0.215, "structure_is_from": "the Materials Project"}, {"formula": "Ni", "share_of_atoms": 0.208}], "energy_above_that_mixture_meV_per_atom": 106}, "structure": {"cell": {"a": 3.884, "c": 6.356}, "sites": [["Ni", "2c", 0.5, 0, 0], ["Pd", "1a", 0, 0, 0.3107], ["Pt", "1b", 0.5, 0.5, 0.6876], ["Sn", "1a", 0, 0, 0.7301], ["Sn", "1b", 0.5, 0.5, 0.2685]], "relaxed_in": "r²SCAN", "before_relaxation": {"source": "a calculated one from the Open Quantum Materials Database", "space_group": "P4mm", "cell": {"a": 3.889, "c": 6.499}, "sites": [["Ni", "2c", 0.5, 0, 0], ["Pd", "1a", 0, 0, 0.3206], ["Pt", "1b", 0.5, 0.5, 0.6791], ["Sn", "1a", 0, 0, 0.7324], ["Sn", "1b", 0.5, 0.5, 0.2665]]}}, "notes_on_the_results": {"notes": ["In a separate calculation of its elastic constants at 0 K, a strain lowered the structure's energy, so it came out mechanically unstable. These values are for it undistorted.", "The formation energy is relative to ferromagnetic fcc Ni, fcc Pd (ferromagnetic in r²SCAN, unlike the real metal; the moments lower that metal by about 10 meV per Pd atom), fcc Pt and grey Sn.", "No lower state came from starting with parallel spins."]}, "run_times": {"relaxation_and_ground_state": ["The learned potential PET-OMat, first guess at the structure, which DFT may not use (6 atoms): 14 s on 4 vCPUs (AMD EPYC).", "Our DFT code, r²SCAN single point, 5 runs (6 atoms): from 12 s (384 k-points, light settings) to 23 s (968 k-points) on 4 vCPUs (Intel Xeon), summing to 90 s.", "Our DFT code, r²SCAN relaxation (6 atoms, 384 k-points, 6 steps): 27 s on 4 vCPUs (Intel Xeon).", "Our DFT code, r²SCAN single point with band energies (6 atoms, 432 k-points, bands at 209 k-points): 33 s on 4 vCPUs (Intel Xeon).", "Our DFT code, r²SCAN single point with density of states (6 atoms, 216 k-points, 1,728-point k-mesh for the density of states): 21 s on 4 vCPUs (Intel Xeon).", "Our DFT code, r²SCAN+SOC single point with density of states (6 atoms, 216 k-points, 1,728-point k-mesh for the density of states): 20 s on 16 vCPUs (Intel Xeon).", "Together these used 18 vCPU-minutes."]}}